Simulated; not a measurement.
{"formula": "VSbSe3", "space_group": "Pnma", "property": "lattice thermal conductivity", "of": {"temperature_K": 600}, "method": {"name": "the phonons' Boltzmann equation with three-phonon, four-phonon and isotope scattering but none by spins, and wave-like tunnelling between branches, on forces from r²SCAN+rVV10", "program": "The DFT code, phono3py 4.13 and FourPhonon 1.3, with our own scripts for the force constants", "known_error": "In our test of r²SCAN+rVV10 near 300 K on 14 crystals of layers or chains, and none of molecules, it was typically a factor of 1.4 from the measured value, and mostly too high. None of those was a metal or a magnet, or held hydrogen."}, "notes": ["The crystal is taken as perfectly ordered, and any mixing of its elements on one kind of site, as in a solid solution, would usually lower the conductivity, and greatly if their masses differ widely.", "The conductivity is a mean over directions, for the perfect lattice as it is at 0 K, whether or not that survives to this temperature.", "The force constants were fitted to the forces in 70 randomly displaced supercells, with Born charges found by perturbation theory with PBEsol+U, on the crystal as relaxed in that, with a U of 2.4 eV on V.", "Across weak bonds the value is the least sure: in three layered crystals, other random supercells moved it by 11 to 24%, and the ratio of the best direction to the worst by up to 37%.", "The forces are those of the ferromagnetic state that was calculated, at 0 K. Heat that the spins carry is left out, and so is their scattering of phonons. That scattering would lower the lattice's part, above all where the spins are disordered. In our test at 300 K, MnF₂, MnO and MnTe, and NiO and Fe₂O₃ with a U, came out at 0.7 to 1.4 times their measured conductivities, but Cr₂O₃ at 3.4 times.", "The strongest bonds set the cubic forces' share, which says little of a loosely held atom.", "The carriers' medians are weighted by the heat that each mode carries, and that of the free path needn't be the product of the other two. These medians follow whichever modes still carry the heat, so more scattering can raise them.", "The carriers' speed along a direction is only its part that way, and the figures that name no direction are of the mean.", "Branches are counted from the lowest at each wavevector.", "The phonons' mesh has 315 wavevectors, and a listed mode's share of the heat is that of all its equivalent wavevectors together. The modes nearest Γ also stand for the longer waves that the mesh misses, so their shares, and those of the lowest frequencies, depend on the mesh. The four-phonon rates are sampled at random, so the lifetime and share of a mode that is scattered mostly that way can be far off.", "Tunnelling between branches is in the conductivity, and is left out of the shares of the heat and of the medians.", "An element's sites are numbered in the order in which the structure lists them.", "The heat capacity and the diffusivity too are the vibrations' alone.", "Wavevectors q are in the reciprocal axes of the conventional cell.", "The values leave out spin–orbit coupling.", "The remaining notes are on the crystal's structure and ground state.", "Without a U, the gap in r²SCAN+rVV10 of a compound with moments on an open d shell can be several times too narrow.", "r²SCAN+rVV10 can choose the wrong magnetic order, or give one to a crystal that really has none."], "structure": {"cell": {"a": 8.82, "b": 3.808, "c": 14.152}, "sites": [["V", "4c", 0.1309, 0.25, 0.0388], ["Sb", "4c", 0.0265, 0.25, 0.6478], ["Se", "4c", 0.0163, 0.25, 0.8838], ["Se", "4c", 0.1773, 0.25, 0.4875], ["Se", "4c", 0.281, 0.25, 0.201]], "relaxed_in": "r²SCAN+rVV10", "starting_structure": "a calculated one from the Alexandria database"}, "values": {"conductivity_W_per_m_K": 1.3, "conductivity_by_axis_W_per_m_K": {"a": 0.78, "b": 2.7, "c": 0.47}, "isotopically_pure_conductivity_W_per_m_K": 1.3, "conductivity_in_100_nm_grains_W_per_m_K": 1.1, "conductivity_by_axis_within_one_100_nm_grain_W_per_m_K": {"a": 0.58, "b": 2.2, "c": 0.36}, "frequency_below_which_heat_is_carried_in_100_nm_grains_cm-1": {"50%": 47, "90%": 112}, "percent_of_heat_by_the_lowest_three_branches_in_100_nm_grains": 35, "lattice_thermal_diffusivity_mm2_per_s": 0.77, "isochoric_heat_capacity_MJ_per_m3_K": 1.72, "heat_carriers": {"median_free_path_nm": 12, "median_speed_km_per_s": 1.8, "median_lifetime_ps": 8.1, "percent_of_heat_capacity_that_carries_half_the_heat": 1.1}, "heat_carriers_along_the_best_direction": {"median_speed_km_per_s": 1.6, "median_lifetime_ps": 4.9, "percent_of_heat_capacity_that_carries_half_the_heat": 1.6}, "heat_carriers_along_the_worst_direction": {"median_speed_km_per_s": 1.3, "median_lifetime_ps": 15, "percent_of_heat_capacity_that_carries_half_the_heat": 0.13}, "frequency_below_which_heat_is_carried_cm-1": {"50%": 36, "90%": 104}, "percent_of_heat_by_frequency_cm-1": {"0 to 20": 21, "20 to 40": 34, "40 to 60": 12, "60 to 80": 15, "80 to 100": 7, "100 to 120": 5, "120 to 140": 2, "over 140": 3}, "percent_of_heat_by_branch": {"1": 16, "2": 15, "3": 14, "4": 6, "5": 10, "6": 6, "7 to 60": 34}, "modes_that_carry_the_most_heat": [{"branch": 3, "at": "q = (0, 1/15, 0)", "equivalent_wavevectors": 2, "frequency_cm-1": 25, "speed_km_per_s": 4.2, "lifetime_ps": 38, "percent_of_heat": 5.1}, {"branch": 3, "at": "q = (1/7, 0, 0)", "equivalent_wavevectors": 2, "frequency_cm-1": 16, "speed_km_per_s": 2.8, "lifetime_ps": 60, "percent_of_heat": 3.4}, {"branch": 5, "at": "q = (0, 1/15, 1/3)", "equivalent_wavevectors": 4, "frequency_cm-1": 32, "speed_km_per_s": 3.3, "lifetime_ps": 15, "percent_of_heat": 2.9}, {"branch": 5, "at": "q = (1/7, 1/15, 1/3)", "equivalent_wavevectors": 8, "frequency_cm-1": 36, "speed_km_per_s": 3.1, "lifetime_ps": 9.2, "percent_of_heat": 2.6}, {"branch": 2, "at": "q = (1/7, 1/15, 0)", "equivalent_wavevectors": 4, "frequency_cm-1": 16, "speed_km_per_s": 2.0, "lifetime_ps": 45, "percent_of_heat": 2.5}, {"branch": 1, "at": "q = (1/7, 1/15, 1/3)", "equivalent_wavevectors": 8, "frequency_cm-1": 19, "speed_km_per_s": 1.9, "lifetime_ps": 19, "percent_of_heat": 2.0}, {"branch": 4, "at": "q = (1/7, 1/15, 0)", "equivalent_wavevectors": 4, "frequency_cm-1": 32, "speed_km_per_s": 3.9, "lifetime_ps": 9.4, "percent_of_heat": 1.9}, {"branch": 1, "at": "q = (0, 1/15, 0)", "equivalent_wavevectors": 2, "frequency_cm-1": 12, "speed_km_per_s": 2.0, "lifetime_ps": 56, "percent_of_heat": 1.8}], "heat_capacity_weighted_anharmonic_linewidth_percent_of_frequency": 2.9, "cubic_forces_at_classical_thermal_displacements_percent_of_harmonic": 24, "four_phonon_percent_of_heat_carrying_phonons_scattering": 16, "tunnelling_percent_of_conductivity": 9}, "ground_state": {"method": "r²SCAN+rVV10", "program": "dft", "energy_above_hull_meV_per_atom": 0, "magnetic_order": "ferromagnetic"}, "notes_on_the_results": {"notes": ["The conductivity would be 23% higher without four-phonon scattering, and 5% lower in the relaxation-time approximation.", "Our own correction for the longest sound waves, which phono3py's mesh samples poorly, gives 12% of the conductivity.", "The grains' walls are taken to scatter every phonon. The conductivity in grains includes 0.12 W/(m K) of tunnelling, which was calculated again with the walls' scattering added to the modes' widths. The values by axis within one grain include tunnelling.", "Tunnelling isn't calculated again for the mean values without four-phonon scattering and with one isotope of each element, but is held at 0.11 W/(m K).", "By the fitted force constants, the lowest optical mode at Γ is 27 cm⁻¹, moving the atoms mostly along a, with 56% of its kinetic energy on Se (22% on Se3 and 18% on Se1), 32% on Sb and 12% on V; and the lowest mode of the waves that double the cell, at q = (0, 0, 1/2), is 18 cm⁻¹, moving the atoms mostly along a, with 57% of its kinetic energy on Se (20% on Se3 and 19% on Se1), 31% on Sb and 12% on V. Under 40 cm⁻¹ the fit can be off by tens of cm⁻¹, and can hide a weak instability. A mode can be low because its atoms are heavy, so these shares needn't show which atom is held most loosely.", "A separate calculation of its harmonic spectrum, by frozen waves, found no imaginary mode at its own wavevectors."]}, "run_times": {"this_property": ["Drawing of randomly displaced supercells: 3 s on 4 vCPUs (Intel Xeon).", "r²SCAN+rVV10 single point, 74 runs (spin-polarised): from 22 s (100 atoms, 2 k-points) to 5.3 min (100 atoms, 2×2×2 k-mesh) on 16 vCPUs, summing to 2.2 h.", "PBEsol+U single point, 4 runs (20 atoms, spin-polarised): from 12 s (12 k-points, light settings) to 23 s (20 k-points) on 4 vCPUs (Intel Xeon), summing to 69 s.", "PBEsol+U single point (20 atoms, 96 k-points, spin-polarised): 30 s on 16 vCPUs (Intel Xeon).", "PBEsol+U search for the lowest filling of the orbitals, 2 runs (20 atoms, 6 k-points, spin-polarised, light settings): 22 to 24 s each on 4 vCPUs (Intel Xeon).", "PBEsol+U relaxation, 2 runs (20 atoms, spin-polarised): 24 s (84 k-points, 2 steps) and 35 s (42 k-points, 9 steps) on 16 vCPUs (Intel Xeon).", "PBEsol+U single point with band energies, 2 runs (20 atoms, 84 k-points, spin-polarised): 24 s (bands at 88 k-points) and 25 s (bands at 4 k-points) on 16 vCPUs.", "PBEsol+U DFPT permittivity and Born charges with their ground state (20 atoms, 84 k-points, further k-points of its own for the field's response, spin-polarised): 3.6 min on 16 vCPUs (AMD EPYC).", "phono3py and FourPhonon, phonon Boltzmann transport with three-phonon scattering and randomly sampled four-phonon processes, after a fit of force constants to given forces (20 atoms, 315 three-phonon q-points): 3.2 min on 16 vCPUs (Intel Xeon).", "Together these used 38 vCPU-hours."]}}